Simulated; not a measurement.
{"formula": "Li2Sr3Mg2Bi4", "space_group": "P-3m1", "property": "refractive index and optical absorption", "method": {"name": "r²SCAN with spin–orbit coupling, by independent particles, with the shift that would give HSE06's gap without the coupling, and without excitons, local fields or phonons", "program": "dft", "known_error": "In our tests it missed 15 measured gaps of compounds of Tl, Pb or Bi by 0.4 eV on average, mostly too low, and eight refractive indices were 4% too high."}, "notes": ["Each transition is smeared by 0.1 eV, which limits how well an onset is placed.", "The remaining notes are on the crystal's structure and ground state.", "The ground state's two gaps alone don't show whether spin–orbit coupling has inverted the bands.", "Without spin–orbit coupling, the gap in r²SCAN+rVV10 of a compound of Pb, Bi or Po can be far wider than the real one, as it is in PbTe and Bi₂Te₃.", "With spin–orbit coupling a gap in r²SCAN+rVV10 is usually too narrow, unless the bands are inverted, so it needn't be nearer the real one than the gap without."], "values": {"refractive_index_at_long_wavelengths": 3.34, "electronic_permittivity": 11.2, "refractive_index_at_589_nm": 4.24, "refractive_index_at_589_nm_by_polarisation": {"across c": 4.11, "along c": 4.49}, "birefringence_at_long_wavelengths": 0.177, "birefringence_at_589_nm": 0.378, "abbe_number": null, "onset_of_direct_absorption_at_1_per_μm_eV": 0.76, "onset_above_band_gap_eV": 0.21, "onset_of_direct_absorption_at_10_per_μm_eV": 1.8, "direct_absorption_at_589_nm_per_μm": 23, "efficiency_of_an_ideal_solar_cell_0.5_μm_thick_by_direct_absorption_percent": 14.3}, "structure": {"cell": {"a": 4.831, "c": 16.479}, "sites": [["Li", "2d", "1/3", "2/3", 0.1289], ["Sr", "1a", 0, 0, 0], ["Sr", "2c", 0, 0, 0.2611], ["Mg", "2d", "1/3", "2/3", 0.561], ["Bi", "2d", "1/3", "2/3", 0.3814], ["Bi", "2d", "1/3", "2/3", 0.8702]], "relaxed_in": "r²SCAN+rVV10", "starting_structure": "a calculated one from the Alexandria database"}, "ground_state": {"method": "r²SCAN+rVV10", "program": "dft", "energy_above_hull_meV_per_atom": 8, "magnetic_order": "none"}, "notes_on_the_results": {"notes": ["Every transition is moved down by 0.04 eV, which without the coupling would make the least direct gap 1.12 eV, as in HSE06. The coupling narrows r²SCAN's least direct gap by 0.55 eV, to 0.61 eV, which the shift makes 0.57 eV. It narrows r²SCAN's band gap by 0.57 eV, and the same change turns the 1.12 eV in HSE06 into 0.54 eV.", "Some polarisation reaches 1 per μm at 0.72 eV, and at 0.81 eV all of them do, a spread of 0.08 eV. By axis, it is first reached at 0.81 eV across c and 0.72 eV along c.", "Up to 8 eV, the mean ε₂, smoothed by 0.1 eV, has a peak of 16 at 2.7 eV.", "Light of 589 nm lies above the direct gap, so the index there is the real part of a complex one, which we haven't tested and which can change fast with the wavelength. The mean index doesn't rise from 656 nm to 486, where it is 4.16 and 3.98, so it has no Abbe number.", "Sunlight (AM1.5G) offers 65.2 mA/cm² above the band gap of 0.54 eV, of which a film 500 nm thick on a mirror, with no reflection at its front, absorbs 56.2. With only the radiative loss of a perfect absorber with that gap, a film's efficiency would be 14.3%.", "Without the coupling, by the same functional and shift, absorption would reach 1 per μm at 1.24 eV, which is 0.12 eV above its band gap of 1.12 eV; the spread between polarisations would be 0.09 eV; at 589 nm the absorption would be 8.5 per μm and the index 4.25; a film's efficiency would be 28.9%."]}, "run_times": {"this_property": ["r²SCAN single point, 2 runs (11 atoms): 9 s (36 k-points) and 12 s (144 k-points) on 4 vCPUs (Intel Xeon).", "r²SCAN single point with band energies, 2 runs (11 atoms, 36 k-points): 11 s (bands at 25 k-points) and 21 s (bands at 50 k-points) on 4 vCPUs (Intel Xeon).", "HSE06 single point (11 atoms, 72 k-points): 34 s on 16 vCPUs (Intel Xeon).", "r²SCAN+SOC single point with band energies (11 atoms, 36 k-points, with a search for the band edges over many further k-points): 10 s on 16 vCPUs (Intel Xeon).", "r²SCAN+SOC ground state and band symmetries (11 atoms, 72 k-points): 60 s on 16 vCPUs (Intel Xeon).", "r²SCAN+SOC single point with independent-particle optics (11 atoms, 144 k-points, 3,888-point k-mesh for the optics, 264 bands): 17 min on 16 vCPUs (Intel Xeon).", "r²SCAN single point with independent-particle optics (11 atoms, 144 k-points, 3,888-point k-mesh for the optics, 132 bands): 96 s on 16 vCPUs (Intel Xeon).", "r²SCAN single point with independent-particle optics (11 atoms, 72 k-points, 132 bands, k·p interpolation between the k-points): 81 s on 4 vCPUs (Intel Xeon).", "Together these used 5.6 vCPU-hours."]}}